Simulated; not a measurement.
{"formula": "CeHf7O16", "space_group": "P1", "property": "surface energy and band edges", "of": {"face": "(0 1 0)", "terminations": ["O, with O at 0.10 Å and 2 O at 0.32 Å beneath it as cut", "2 O, with O at 0.33 Å beneath it as cut"]}, "method": {"name": "r²SCAN on a slab", "program": "dft"}, "notes": ["The cut breaks 13.1 Hf–O (2.10 to 2.35 Å) and 2.2 Ce–O (2.13 Å) bonds per nm², for the two new faces together.", "The slab's two sides differ, so its energy and stress are their means, and any pair of numbers is in the order of the terminations.", "The slab is bare and stoichiometric. A learned potential (PET-OMat) chose its cut.", "The values leave out spin–orbit coupling.", "The remaining notes are on the crystal's structure and ground state.", "The gap in r²SCAN is typically 20 to 30% too narrow, by our tests.", "With spin–orbit coupling a gap in r²SCAN is usually too narrow, so it needn't be nearer the real one than the gap without."], "caution": "Some of these results are doubtful; see the notes after them.", "values": {"mean_surface_energy_J_per_m2": null, "ionisation_energy_eV": null, "electron_affinity_eV": null}, "structure": {"cell": {"a": 7.175, "b": 7.263, "c": 7.323, "alpha": 60.39, "beta": 60.82, "gamma": 89.68}, "sites": [["Ce", "1a", 0.0023, 0.0022, -0.0019], ["Hf", "1a", 0.0262, 0.5426, 0.9484], ["Hf", "1a", 0.0468, 0.026, 0.4463], ["Hf", "1a", 0.4942, 0.0048, 0.5104], ["Hf", "1a", 0.5095, 0.4938, 0.0093], ["Hf", "1a", 0.522, 0.0413, 0.9453], ["Hf", "1a", 0.5367, 0.5188, 0.4494], ["Hf", "1a", 0.9918, 0.5157, 0.5098], ["O", "1a", 0.0025, 0.3403, 0.8346], ["O", "1a", 0.1247, 0.8931, 0.7357], ["O", "1a", 0.1734, 0.8742, 0.2228], ["O", "1a", 0.1776, 0.3576, 0.1166], ["O", "1a", 0.3072, 0.4824, 0.3537], ["O", "1a", 0.3712, 0.6757, 0.6178], ["O", "1a", 0.4018, 0.1703, 0.697], ["O", "1a", 0.4065, 0.116, 0.2439], ["O", "1a", 0.4896, 0.8112, 0.8515], ["O", "1a", 0.6162, 0.3974, 0.7494], ["O", "1a", 0.6561, 0.8439, 0.1289], ["O", "1a", 0.6726, 0.3887, 0.2016], ["O", "1a", 0.8153, 0.0088, 0.3499], ["O", "1a", 0.8731, 0.1701, 0.6353], ["O", "1a", 0.8761, 0.6771, 0.7083], ["O", "1a", 0.8963, 0.6036, 0.2544]], "relaxed_in": "r²SCAN", "starting_structure": "an ordered model of a disordered alloy, made by putting other elements into a structure from the Materials Project or the Crystallography Open Database and relaxing it with the learned potential PET-OMat", "slab": {"atoms": 72, "thickness_A": 18.0, "surface_cell": {"a": 7.17, "b": 7.32, "gamma": 119.2}}}, "ground_state": {"method": "r²SCAN", "program": "dft", "energy_above_hull_meV_per_atom": 44, "magnetic_order": "none"}, "notes_on_the_results": {"notes": ["As cut, the slab has an electric field inside, from a polar cut or from charge that passes between its sides, and it wasn't relaxed. Another termination of this face needn't have one. Such a field tilts a slab's levels, and makes its energy depend on its thickness. So its figures are unreliable, and none is given as a value.", "The remaining notes are on the crystal's structure and ground state.", "The ground state's band edges weren't searched for again with spin–orbit coupling, so its gap with that may be too wide."], "on_the_method": {"known_error": "None applies, since it gives no value."}}, "run_times": {"this_property": ["The learned potential PET-OMat, first guess at the structure, which DFT may not use (24 atoms): 14 s on 4 vCPUs (AMD EPYC).", "The learned potential PET-OMat, screening and relaxations of candidate slabs, 4 runs (at most 128 atoms): from 2.9 min (1 face) to 6.3 min (13 faces) on 16 vCPUs (AMD EPYC), summing to 16 min.", "r²SCAN single point, 29 runs: from 44 s (48 atoms, 24 k-points) to 74 min (144 atoms, 6 k-points, cell with vacuum) on 16 vCPUs, summing to 11 h.", "r²SCAN single point, 4 runs (24 atoms): from 42 s (36 k-points) to 70 s (45 k-points) on 4 vCPUs (AMD EPYC), summing to 4.0 min.", "r²SCAN single point, 8 runs (144 atoms, cell with vacuum): from 74 min (6 k-points) to 2.4 h (40 k-points) on 32 vCPUs, summing to 15 h.", "r²SCAN single point, with its SCF unconverged, 2 runs (144 atoms, 6 k-points, cell with vacuum): 46 to 58 min each on 16 vCPUs (AMD EPYC).", "r²SCAN relaxation in a fixed cell, 4 runs (6 k-points, cell with vacuum): from 28 min (96 atoms, 8 steps) to 2.3 h (144 atoms, 9 steps) on 16 vCPUs (AMD EPYC), summing to 4.9 h.", "r²SCAN single point with band energies, 2 runs (144 atoms, bands at 17 k-points, cell with vacuum): 43 min (6 k-points) and 1.7 h (12 k-points) on 16 vCPUs (AMD EPYC).", "r²SCAN single point with band energies, 2 runs (24 atoms, bands at 1 k-point): 43 s (3×3×3 k-mesh) and 64 s (36 k-points) on 4 vCPUs (AMD EPYC).", "HSE06 single point with band energies (24 atoms, 36 k-points, bands at 1 k-point): 4.9 min on 16 vCPUs (Intel Xeon).", "HSE06 single point (96 atoms, 2 k-points, cell with vacuum): 80 min on 16 vCPUs (AMD EPYC).", "HSE06 single point (96 atoms, 6 k-points, cell with vacuum): 3.6 h on 32 vCPUs (AMD EPYC).", "Together these used 944 vCPU-hours.", "These runs were for 9 cuts of its faces together."]}}